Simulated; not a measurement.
{"formula": "Hf2ON2", "space_group": "Cc", "property": "refractive index and optical absorption", "method": {"name": "r²SCAN by independent particles, moved to HSE06's gap, without excitons, local fields, phonons or spin–orbit coupling", "program": "dft", "known_error": "In our tests on 54 crystals with direct gaps over 1.2 eV, it missed the refractive index measured below the gap by 3% on average, while Abbe numbers were about a quarter too high, and absorption near the edge was often only half the measured."}, "notes": ["The onsets share the error of HSE06's gap. In our tests on 150 semiconductors to which it gave 1 to 4 eV, HSE06 missed the measured gap by 0.3 eV on average, and was up to about 1 eV too narrow in ionic ones.", "Coordinates of k are in the reciprocal axes of the conventional cell.", "The remaining notes are on the crystal's structure and ground state.", "The gap in r²SCAN is typically 20 to 30% too narrow, by our tests."], "values": {"refractive_index_at_long_wavelengths": 2.52, "electronic_permittivity": 6.33, "refractive_index_at_589_nm": 2.63, "refractive_index_at_589_nm_by_polarisation": {"at 60° from c": 2.52, "along b": 2.67, "at 27° from a": 2.68}, "birefringence_at_long_wavelengths": 0.144, "birefringence_at_589_nm": 0.169, "abbe_number": 18, "onset_of_direct_absorption_at_1_per_μm_eV": 3.59, "onset_above_band_gap_eV": 0.02, "onset_of_direct_absorption_at_10_per_μm_eV": 3.84, "direct_absorption_at_589_nm_per_μm": 0, "efficiency_of_an_ideal_solar_cell_0.5_μm_thick_by_direct_absorption_percent": 0.9}, "structure": {"cell": {"a": 9.349, "b": 5.507, "c": 5.834, "beta": 123.27}, "sites": [["Hf", "4a", 0, 0.2315, 0], ["Hf", "4a", 0.2079, 0.261, 0.6431], ["O", "4a", 0.4442, 0.0953, 0.8359], ["N", "4a", 0.0924, 0.0471, 0.808], ["N", "4a", 0.2435, 0.4001, 0.3252]], "relaxed_in": "r²SCAN", "starting_structure": "a calculated one from the Materials Project"}, "ground_state": {"method": "r²SCAN", "program": "dft", "energy_above_hull_meV_per_atom": 73, "magnetic_order": "none"}, "notes_on_the_results": {"notes": ["Every transition is moved up by 0.77 eV, which makes the least direct gap 3.58 eV, as in HSE06. That is also its band gap.", "The transition across r²SCAN's least direct gap, at a point near k = (0.78, 0.3, −0.23), is weak: its Kane energy 2|p|²/m is 0.61 eV, as a mean over polarisations. The first transition at that point whose mean Kane energy is 1 eV or more lies 2.20 eV higher.", "Some polarisation reaches 1 per μm at 3.58 eV, and at 3.68 eV all of them do, a spread of 0.10 eV. The first polarisation lies along b and the last at 44° from a, 90° apart.", "Up to 11 eV, the mean ε₂, smoothed by 0.1 eV, has a peak of 7.3 at 6.0 eV.", "The remaining notes are on the crystal's structure and ground state.", "The crystal lies 73 meV per atom above another structure of this formula, one from the Materials Project in space group P1."]}, "run_times": {"this_property": ["HSE06 single point with band energies (10 atoms, 75 k-points, bands at 10 k-points): 17 s on 16 vCPUs (AMD EPYC).", "r²SCAN single point with independent-particle optics (10 atoms, 5×5×5 k-mesh, 117 bands, k·p interpolation between the k-points): 84 s on 4 vCPUs (AMD EPYC).", "r²SCAN single point with independent-particle optics (10 atoms, 5×5×5 k-mesh, 1 k-point for the optics, 36 empty bands): 24 s on 4 vCPUs (AMD EPYC).", "Together these used 12 vCPU-minutes."]}}